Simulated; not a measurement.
{"formula": "Ti2AlC", "space_group": "P6_3/mmc", "property": "the optical frequencies, with the atoms that move in each", "method": {"name": "lattice dynamics at Γ, starting from the crystal as relaxed in PBEsol", "program": "our DFT code", "run_in": "PBEsol", "as_run": ["Our DFT code calculated the vibrations at Γ by perturbation theory in PBEsol, for the relaxed crystal."], "in_general": "The harmonic frequencies at the zone centre of the primitive cell are calculated in the ground state's own method and magnetic order, for a metal or an insulator. They leave out the longitudinal shift, anharmonicity and the rest of the zone, so they can't show that a crystal is stable. Against 15 or more crystals' measurements, r²SCAN's and HSE06's highest frequency was typically 2 or 3% off, more if soft. Our DFT code gives the force constants, or VASP the forces on displaced atoms, from which our own scripts take them. The scripts impose the crystal's symmetry and the acoustic sum rule, and find the modes."}, "notes": ["Our DFT code calculated the vibrations at Γ by perturbation theory in PBEsol, for the relaxed crystal."], "structure": {"cell": {"a": 3.038, "c": 13.636}, "sites": [["Ti", "4f", "1/3", "2/3", 0.5833], ["Al", "2c", "1/3", "2/3", 0.25], ["C", "2a", 0, 0, 0]], "relaxed_in": "PBEsol", "starting_structure": "a calculated one from the Materials Project"}, "values": {"lowest_optical_vibration_at_Γ_in_cm⁻¹": 98, "highest_vibration_at_Γ_without_the_longitudinal_shift_in_cm⁻¹": 665}, "notes_on_the_results": {"notes": ["Optical vibrations at Γ in cm⁻¹, each with the element that has the largest share of its kinetic energy: 98 (×2, 89% Ti), 150 (90% Ti), 150 (×2, 95% Al), 177 (×2, 80% Al), 255 (81% Al), 276 (×2, 95% Ti), 277 (×2, 100% Ti), 317 (80% Al), 368 (100% Ti), 400 (81% Ti), 612 (90% C), 619 (90% C), 665 (×2, 89% C), 665 (×2, 89% C).", "Each element's frequency in cm⁻¹, if one of its atoms moved in every primitive cell, all in step, with the other atoms held, as a root mean square over sites and directions: Ti 276, Al 210 and C 614. That leaves out the forces between an atom and its own copies, the nearest 3.0 Å away, so an atom that moved alone could be far faster. The root mean square of all the frequencies at Γ, with the three acoustic ones as zero, is 379 cm⁻¹."]}, "run_times": {"this_calculation": ["Our DFT code, PBEsol DFPT Γ-point phonons with their ground state (8 atoms, 1,024 k-points): 48 s on 16 vCPUs (Intel Xeon)."]}}